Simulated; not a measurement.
{"material": "amorphous Si₈₉Al₁₁ oxynitride with 10% N", "family": "silicate glasses and oxynitrides", "design": {"base": "Si", "second": "Al", "second_percent": 11, "third": null, "third_percent": 0, "fourth": null, "fourth_percent": 0, "nitrogen": 10}, "nominal_atomic_percent": {"Al": 3.86, "N": 6.49, "O": 58.45, "Si": 31.2}, "method": "One cell of this glass, which learned potentials quenched from the melt and DFT then relaxed. One cell's values scatter about the glass's. Springs kept the hot anions from pairing. So fast a quench leaves more disorder than a real glass has, and the composition may really crystallise or unmix. VASP then calculated the cells in r²SCAN+rVV10 at one k-point, without spin. A cell counts as relaxed if no force is over 0.15 eV/Å. A learned potential proposes how the ions follow a strain or a field, and directions in which it slides are pinned. That can leave one cell's modulus a fifth too high. The moduli are Voigt's averages, an upper bound. Neighbours are counted within 1.32 times the cation's usual distance to its three nearest anions, and their means are over the cations. The mean bond length averages each kind of bond's median. The formation energy is from the elements' crystals and molecules, whose runs had their own cutoff and k-meshes, with no correction. The electrons' responses are plain r²SCAN's. The spectrum is of independent electrons on a finer mesh, with the empty bands raised by HSE06's shift. Tauc's line is fitted where α is 30,000 to 200,000 per cm, and no gap is given where it ends well below the cells' lowest transitions. The index is at 633 nm, from ε∞ in a finite field, with that spectrum's dispersion.", "check_against_measurements": {"summary": "Against measurements on dense films and bulk glasses of oxides and oxynitrides, this method's mean error, and its root-mean-square error in a change, were: density 1% low and 5% (45 cases); Young's modulus 18% low and 21% (29 cases); index 1% high and 3% (34 cases); dielectric constant κ 3% low and 37% (76 cases); Tauc gap 13% low and 23% (31 cases, and 1 with no value). Over amorphous materials of all sorts, they were 1% high and 2% for 50 bond lengths, and 1% high and 13% for 53 coordination numbers. No formation energy or thermal conductivity was compared.", "properties": {"density": {"bar": "met", "least_change_taken_as_resolved": "12%"}, "Young's modulus": {"bar": "missed, with an error in a change of 21% (23% among films), against a bar of 11% and 64% for predicting no change", "least_change_taken_as_resolved": "26%"}, "refractive index": {"bar": "missed, with an error in a change of 4.1% among films, against a bar of 3.5% and 19% for predicting no change", "least_change_taken_as_resolved": "7%"}, "dielectric constant κ": {"bar": "missed, with an error in a change of 37% (45% among films), against a bar of 15% and 90% for predicting no change", "least_change_taken_as_resolved": "57%"}, "Tauc gap": {"bar": "missed, with an error in a change of 23%, against a bar of 9% and 39% for predicting no change", "least_change_taken_as_resolved": "26%"}, "mean bond length": {"bar": "missed, with an error in a change of 2.7% among films, against a bar of 2% and 22% for predicting no change", "least_change_taken_as_resolved": "4%"}, "mean coordination number": {"bar": "missed, with an error in a change of 13% (15% among films), against a bar of 10% and 69% for predicting no change", "least_change_taken_as_resolved": "17%"}}}, "atoms_in_the_cell": {"Al": 4, "N": 6, "O": 57, "Si": 30}, "density_g_per_cm3": 2.513, "youngs_modulus_gpa": 99.231, "mean_coordination": 4.0, "mean_bond_length_angstrom": 1.653, "formation_energy_ev_per_atom": -2.771, "bulk_modulus_gpa": 61.88, "shear_modulus_gpa": 40.248, "failures": [], "structure_from_the_learned_potential": {"cubic_cell_side_angstrom": 10.871, "positions_angstrom": {"Al": [[9.33, 4.891, 1.791], [2.078, 1.087, 1.142], [5.603, 1.2, 7.641], [7.943, 7.027, 2.726]], "N": [[3.937, 8.621, 2.662], [5.163, 10.661, 6.53], [0.37, 0.188, 1.275], [0.412, 0.914, 9.459], [2.533, 0.18, 7.642], [6.684, 5.941, 10.655]], "O": [[6.947, 10.215, 9.51], [1.909, 5.068, 0.415], [8.837, 6.568, 1.217], [5.803, 8.523, 4.7], [9.581, 5.572, 8.135], [2.255, 2.674, 6.604], [8.611, 3.606, 0.932], [7.479, 2.69, 3.091], [5.4, 3.938, 9.569], [8.566, 0.935, 1.516], [4.593, 6.31, 4.171], [3.031, 9.294, 5.547], [5.249, 10.812, 3.701], [9.001, 9.697, 7.687], [5.534, 10.336, 1.117], [7.495, 10.46, 5.025], [6.575, 4.32, 5.066], [5.099, 1.451, 9.261], [6.435, 2.204, 0.543], [2.824, 0.781, 10.443], [1.307, 9.607, 9.925], [6.047, 4.545, 2.302], [0.02, 4.678, 2.398], [2.762, 7.112, 9.768], [8.726, 1.105, 8.676], [3.191, 0.333, 2.21], [1.756, 0.598, 5.025], [1.669, 7.671, 1.241], [0.017, 1.314, 6.893], [1.227, 3.312, 4.294], [0.4, 4.573, 6.435], [2.139, 6.755, 3.605], [8.173, 8.605, 3.165], [8.724, 3.796, 6.399], [9.451, 9.931, 10.298], [6.857, 5.0, 7.751], [4.955, 8.566, 10.219], [7.303, 8.497, 0.496], [10.387, 2.131, 2.895], [0.501, 9.581, 6.088], [4.206, 5.587, 0.868], [3.192, 4.455, 2.844], [2.823, 4.975, 5.452], [1.77, 2.812, 1.66], [8.257, 5.331, 3.286], [1.379, 9.196, 3.493], [0.242, 6.622, 10.117], [9.735, 10.598, 3.627], [8.727, 7.432, 9.487], [3.79, 8.674, 7.932], [6.158, 7.027, 2.333], [4.986, 6.457, 8.614], [10.714, 7.794, 7.721], [3.947, 3.01, 0.53], [6.432, 2.488, 6.92], [9.233, 8.533, 5.431], [10.241, 3.221, 8.502]], "Si": [[7.107, 3.887, 6.574], [7.045, 4.175, 3.537], [8.674, 9.589, 4.31], [9.994, 0.676, 2.313], [8.508, 10.404, 9.062], [9.966, 4.269, 7.32], [1.662, 3.89, 5.709], [7.753, 2.345, 1.477], [6.016, 5.328, 9.113], [1.952, 0.151, 9.266], [5.73, 5.722, 1.237], [7.909, 7.118, 10.807], [4.459, 10.297, 2.371], [10.125, 6.861, 8.881], [1.616, 9.848, 4.948], [3.653, 9.913, 6.928], [3.095, 4.25, 1.206], [2.267, 8.086, 2.688], [5.192, 2.575, 10.423], [4.109, 7.696, 9.154], [0.065, 10.512, 10.588], [6.156, 9.482, 10.771], [5.902, 10.161, 5.033], [0.655, 3.259, 2.799], [1.609, 1.184, 6.54], [5.066, 7.696, 3.529], [3.164, 5.575, 3.998], [10.075, 8.912, 6.756], [1.694, 6.622, 10.856], [10.259, 1.628, 8.381]]}}, "structure_relaxed_by_dft": {"cubic_cell_side_angstrom": 10.875, "positions_angstrom": {"Al": [[9.334, 4.893, 1.782], [2.08, 1.092, 1.152], [5.61, 1.193, 7.643], [7.947, 7.025, 2.732]], "N": [[3.939, 8.626, 2.66], [5.17, 10.656, 6.534], [0.375, 0.188, 1.274], [0.407, 0.903, 9.45], [2.531, 0.18, 7.639], [6.688, 5.937, 10.658]], "O": [[6.946, 10.215, 9.513], [1.91, 5.066, 0.417], [8.832, 6.567, 1.217], [5.81, 8.527, 4.695], [9.583, 5.59, 8.126], [2.257, 2.677, 6.607], [8.617, 3.605, 0.926], [7.481, 2.683, 3.082], [5.388, 3.939, 9.577], [8.576, 0.931, 1.507], [4.601, 6.311, 4.163], [3.032, 9.296, 5.548], [5.258, 10.817, 3.704], [8.999, 9.71, 7.689], [5.534, 10.347, 1.12], [7.504, 10.467, 5.027], [6.578, 4.316, 5.068], [5.099, 1.447, 9.26], [6.439, 2.2, 0.535], [2.818, 0.792, 10.452], [1.315, 9.61, 9.93], [6.04, 4.543, 2.309], [0.017, 4.683, 2.401], [2.761, 7.104, 9.769], [8.725, 1.116, 8.689], [3.189, 0.341, 2.22], [1.758, 0.6, 5.024], [1.67, 7.672, 1.24], [0.015, 1.327, 6.896], [1.224, 3.315, 4.3], [0.405, 4.579, 6.443], [2.145, 6.757, 3.604], [8.18, 8.604, 3.168], [8.732, 3.794, 6.399], [9.454, 9.937, 10.301], [6.862, 4.988, 7.757], [4.95, 8.567, 10.228], [7.3, 8.501, 0.498], [10.391, 2.131, 2.897], [0.498, 9.594, 6.085], [4.204, 5.59, 0.878], [3.195, 4.451, 2.852], [2.827, 4.98, 5.457], [1.771, 2.814, 1.667], [8.256, 5.326, 3.278], [1.379, 9.198, 3.492], [0.237, 6.622, 10.124], [9.743, 10.605, 3.628], [8.727, 7.441, 9.492], [3.786, 8.684, 7.944], [6.166, 7.027, 2.332], [4.993, 6.461, 8.618], [10.719, 7.816, 7.734], [3.95, 3.007, 0.539], [6.439, 2.476, 6.918], [9.238, 8.536, 5.434], [10.242, 3.235, 8.515]], "Si": [[7.113, 3.88, 6.574], [7.044, 4.166, 3.537], [8.681, 9.594, 4.31], [10.002, 0.674, 2.311], [8.509, 10.415, 9.067], [9.969, 4.278, 7.324], [1.665, 3.896, 5.715], [7.758, 2.34, 1.467], [6.017, 5.322, 9.116], [1.958, 0.152, 9.268], [5.732, 5.717, 1.236], [7.906, 7.123, 10.809], [4.459, 10.305, 2.376], [10.127, 6.871, 8.885], [1.618, 9.852, 4.946], [3.659, 9.915, 6.931], [3.097, 4.248, 1.212], [2.273, 8.091, 2.685], [5.19, 2.571, 10.426], [4.107, 7.696, 9.157], [0.068, 10.511, 10.593], [6.151, 9.487, 10.778], [5.91, 10.164, 5.038], [0.653, 3.263, 2.804], [1.608, 1.187, 6.542], [5.071, 7.7, 3.524], [3.17, 5.577, 4.002], [10.077, 8.924, 6.759], [1.692, 6.621, 10.86], [10.26, 1.64, 8.387]]}}, "run_times": ["melt and quench on the learned potential PET-MAD-S 1.6 (with VASP's single points, to correct its pressure), 6 runs (97 to 100 atoms): 5,489 to 6,370 s each on 4 vCPUs (AMD EPYC).", "r²SCAN+rVV10 relaxation in VASP, 6 runs (97 to 100 atoms): 258 to 572 s each on 16 vCPUs (AMD EPYC).", "r²SCAN response to a field in VASP, 4 runs (97 to 100 atoms): 805 to 2,055 s each on 16 vCPUs (AMD EPYC, Intel Xeon).", "r²SCAN response to a field in VASP (again, by damped steps, as the Born charges had missed their sum rule), 3 runs (97 to 100 atoms): 1,116 to 1,960 s each on 16 vCPUs (AMD EPYC, Intel Xeon).", "r²SCAN+rVV10 force constants in VASP, 4 runs (97 to 100 atoms): 421 to 723 s each on 16 vCPUs (AMD EPYC).", "r²SCAN+rVV10 elastic constants in VASP, 6 runs (97 to 100 atoms): 551 to 983 s each on 16 vCPUs (AMD EPYC).", "HSE06 levels in VASP, 4 runs (97 to 100 atoms): 91 to 182 s each on 16 vCPUs (AMD EPYC).", "r²SCAN optical spectrum in VASP, 4 runs (97 to 100 atoms): 405 to 739 s each on 16 vCPUs (AMD EPYC, Intel Xeon)."]}